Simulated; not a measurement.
{"formula": "W2TeSe3", "space_group": "P3m1", "property": "quasiparticle band gap", "method": {"name": "G₀W₀ from r²SCAN, without phonons or spin–orbit coupling, but for the values that name the coupling", "program": "dft", "known_error": "In our tests on nine chalcogenides, nitrides and silicides of early transition metals, G₀W₀ from r²SCAN missed the measured gap by 0.15 eV on average, and was usually too wide."}, "notes": ["For the gap with spin–orbit coupling, each band edge is moved as the coupling moves it in r²SCAN.", "The DFT code gives the quasiparticle levels, and our own scripts extrapolate them in plane waves and k-points and interpolate them onto a denser mesh of k-points."], "caution": "The crystal's structure or ground state is in some doubt; see the notes after the results.", "values": {"band_gap_eV": 1.25, "gap_type": "indirect", "valence_top_at": "Γ", "conduction_bottom_at": "K", "least_direct_gap_eV": 1.4, "least_direct_gap_at": "K", "numerical_error_eV": 0.06, "quasiparticle_weight_at_valence_top": 0.76, "quasiparticle_weight_at_conduction_bottom": 0.75, "gap_between_the_same_states_in_r²SCAN_eV": 0.96, "gap_between_the_same_states_with_bare_exchange_eV": 5.4, "band_gap_with_spin_orbit_eV": 1.15, "gap_type_with_spin_orbit": "direct, or nearly so", "valence_top_with_spin_orbit_at": "K", "least_direct_gap_with_spin_orbit_eV": 1.15}, "structure": {"cell": {"a": 3.356, "c": 13.418}, "sites": [["W", "1a", 0, 0, 0], ["W", "1b", "1/3", "2/3", 0.4844], ["Te", "1a", 0, 0, 0.6248], ["Se", "1a", 0, 0, 0.3627], ["Se", "1b", "1/3", "2/3", 0.1227], ["Se", "1b", "1/3", "2/3", 0.8774]], "relaxed_in": "r²SCAN+rVV10", "starting_structure": "a calculated one from the Alexandria database"}, "ground_state": {"method": "r²SCAN+rVV10", "program": "dft", "energy_above_hull_meV_per_atom": 32, "band_gap_eV": 0.96, "band_gap_with_spin_orbit_eV": 0.86, "magnetic_order": "none"}, "notes_on_the_results": {"notes": ["G₀W₀ starts from r²SCAN without rVV10, whose gap on this structure is 0.96 eV.", "On 144 k-points, with the screening and the empty bands cut off at 100 eV, G₀W₀'s gap is an unconverged 1.28 eV. Extrapolating the mesh, from 72 and 144 points, changes that by −0.02 eV. Extrapolating the basis, by runs with harder PAW files and cutoffs of up to 260 eV on a coarser mesh, and by a remainder that is fitted to higher cutoffs in small cells, changes it by −0.01 eV. The numerical error is about ±0.06 eV, mostly from the basis.", "The remaining notes are on the crystal's structure and ground state.", "Learned potentials relaxed some other structures of this formula and put them higher, and DFT didn't calculate them, so one may still be lower."]}, "run_times": {"this_property": ["G₀W₀@r²SCAN quasiparticle energies with their ground state, 5 runs (6 atoms): from 8 s (9 k-points, 343 bands, 100 eV screening cutoff) to 2.7 min (9 k-points, 1,306 bands, 260 eV screening cutoff) on 4 vCPUs (Intel Xeon), summing to 4.8 min.", "G₀W₀@r²SCAN quasiparticle energies with their ground state (6 atoms, 144 k-points, 343 bands, 100 eV screening cutoff): 28 s on 16 vCPUs (Intel Xeon).", "r²SCAN+rVV10 single point with band energies (6 atoms, 225 k-points, bands at 25 k-points): 16 s on 4 vCPUs (Intel Xeon).", "r²SCAN single point, 2 runs (6 atoms): 8 s (98 k-points) and 10 s (363 k-points) on 4 vCPUs (AMD EPYC).", "r²SCAN single point with band energies, 2 runs (6 atoms, 98 k-points): 7 s (bands at 8 k-points) and 12 s (bands at 69 k-points) on 4 vCPUs (AMD EPYC).", "r²SCAN+SOC single point with band energies (6 atoms, 98 k-points, with a search for the band edges over many further k-points): 7 s on 16 vCPUs (Intel Xeon).", "r²SCAN single point with band energies (6 atoms, 98 k-points, bands at 2 k-points): 7 s on 4 vCPUs (Intel Xeon).", "Together these used 33 vCPU-minutes."]}}